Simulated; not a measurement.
{"film": "amorphous TiSi₂O₆", "guest": "Ni", "charge": "0", "method": "Plane-wave PAW DFT in our DFT code, at Γ, in fixed periodic cells with one added atom of the guest. Many starts were proposed by a learned potential, and r²SCAN found every structure here, with a cutoff of 330 eV, coarse grids and a held total spin. Energies are single points at those structures, with a free spin and the program's search for lower electronic states, in r²SCAN, r²SCAN+rVV10 and PBEsol at 570 eV, and in HSE06 and DD-PBE0 at 510 eV. (The cutoffs are smooth, and the program's warnings quote their upper ends, 10% higher.) Another method may prefer another site, spin or path than r²SCAN's. DD-PBE0 is PBE0 with 1/ε∞ of exact exchange, here 0.37. A full shell with a wide gap was tested for a magnetic state only in r²SCAN. There is no spin–orbit coupling, and no thermal or zero-point term. A cell's highest filled and lowest empty Kohn–Sham levels are given where they lie at the guest, shifted for its images, which can put them outside the gap.", "cells": "The film is modelled by 5 periodic cells, with no surface, which were chosen from 8 for a low energy and a wide gap. They were quenched from the melt, with springs to keep hot anions from pairing: 3 by the learned potential NEP89, under 1 GPa, at a median of about 10 K/ps and 2 by the learned potential PET-MAD-S 1.6 at a median of about 300 K/ps. The learned potential PET-MAD-S 1.6 then annealed each briefly and kept whichever of 210 or more local disturbances lowered it, and r²SCAN+rVV10 relaxed it to zero stress. This record uses 2 of them.", "check_against_measurements": "This film and charge haven't been checked. In the method's main check, which it missed, singly charged ions' barriers in SiO₂ and As₂Se₃ were about a quarter too low. Six looser comparisons were from 56% too low to 31% too high, and four disputed or doubtful measurements were missed by factors of 2 to 9.", "known_errors": "Cells' barriers scatter by a median 21% of their mean. A missed chain leaves a barrier too high, and a missed site too low. Searched twice as hard from another seed, 11 barriers under 2.8 eV moved by a mean of 7% (37% at worst). Higher ones are usually too high: 11 moved by a mean of 12% (39% at worst), mostly downwards. The RPA, at r²SCAN's structures, differed from 113 full shells' barriers by a mean of 4%, and VASP's r²SCAN from 14 barriers by 1%. In cells four times as large, 9 barriers at charge +1 moved by a mean of 1.4%, and 3 other saddles weren't found again. Real films have rarer and deeper traps, and other defects, than a few small cells do.", "film_alone": {"atoms_in_a_cell": {"O": 72, "Si": 24, "Ti": 12}, "density_g_per_cm3": 2.47, "r²SCAN_permittivity_at_Γ_as_a_median_of_three_cells": {"static": 5.7, "optical": 2.7}, "gap_at_Γ_eV": {"r²SCAN": 3.78, "r²SCAN+rVV10": 3.78, "PBEsol": 3.38, "HSE06": 5.08, "DD-PBE0": 7.1}}, "definitions": "A cell's barrier is the highest top on the lowest chain of hops found that takes the guest from its lowest site to a site at least 10 Å away, and counts from the lowest site. The search, in r²SCAN, pulled the guest from the low sites in many directions, ran elastic bands between some of them, converged the saddles that mattered, and relaxed to both sides of each. The other methods were run only at the first site and r²SCAN's one or two highest tops, so they can miss their own highest. It's that atom's own barrier, with no field and no other defect. The charge is the whole cell's, and the barrier has no correction for its images. The film's strain energy is that of its atoms as they stand, with the guest taken away, over the untouched film. Its lasting change compares the last site with the first, each emptied and relaxed. Two of the film's atoms count as bonded up to 0.33 Å over their covalent radii's sum, unless both are Si, Ge, B or P and they share two or more N, O or C neighbours. A bond is listed as broken or made only if their distance also changes by over 0.5 Å, and a metal's contacts with metals, Si or Ge aren't listed.", "this_charge's_mean_energy_over_the_stablest_at_mid-gap_eV": {"r²SCAN": 1.16, "HSE06": 2.11}, "mean_barrier_eV": {"r²SCAN": 1.49, "r²SCAN+rVV10": 1.48, "PBEsol": 1.5, "HSE06": 1.4, "DD-PBE0": 1.21}, "methods_spread_percent_of_r²SCAN's": 19, "methods_agree_on_the_cells'_order": true, "rates": {"about": "log₁₀ of the rate a second of such a move, from each method's mean barrier, with an assumed prefactor of 10¹³ a second, no field, and the film and the charge unchanged. An error of 0.2 eV is 1.5 powers of ten at 400 °C.", "100 °C": {"r²SCAN": -7.1, "r²SCAN+rVV10": -7.0, "PBEsol": -7.3, "HSE06": -5.9, "DD-PBE0": -3.3, "r²SCAN's_slowest_and_fastest_cells": [-10.9, -3.2]}, "400 °C": {"r²SCAN": 1.8, "r²SCAN+rVV10": 1.9, "PBEsol": 1.8, "HSE06": 2.5, "DD-PBE0": 3.9, "r²SCAN's_slowest_and_fastest_cells": [-0.3, 4.0]}}, "by_cell": {"cell 1": {"search": "347 pulls and 11 bands met 135 sites and 37 converged saddles, in 8,793 force calls, of which the last 4,086 gained little or nothing.", "barrier_eV": {"r²SCAN": 1.77, "r²SCAN+rVV10": 1.77, "PBEsol": 1.84, "HSE06": 1.56, "DD-PBE0": 1.45}, "r²SCAN": {"lowest_site": {"film's_bonds_changed": {"made": {"Ti–O": 1}}, "neighbours_Å": "O 1.77, O 1.81, O 1.99", "guest's_Bader_charge_e": 0.37, "cell's_moment_μB": 0, "highest_filled_level": {"over_the_film's_valence_edge_eV": 1.7, "share_on_the_guest": 0.7}, "film's_strain_energy_eV": 1.57, "atoms_within_3.6_Å_of_the_guest_xyz": "O 1.35 -0.20 1.13; O -1.38 0.52 -1.05; O 0.90 -1.35 -1.15; Ti -2.23 0.86 0.58; Ti -0.15 1.97 -1.52; Ti 0.77 1.08 2.26; Ti 2.61 -0.81 -0.50; O -1.33 1.48 2.21; Ti -0.10 -2.32 -2.32; O 3.06 0.93 -0.81; O 0.67 3.20 -0.48; O 0.93 1.42 -2.85; O -3.16 -0.64 0.91; O -1.60 -2.83 -1.45"}, "highest_top": {"distance_from_the_lowest_site_Å": 5.4, "film's_bonds_changed_since_then": "none", "neighbours_Å": "O 1.88, O 2.05, O 2.46, Ti 2.55", "guest's_Bader_charge_e": 0.55, "cell's_moment_μB": 0.0, "guest's_Hirshfeld_moment_μB": 0.55, "highest_filled_level": {"over_the_film's_valence_edge_eV": 3.36, "share_on_the_guest": 0.51}, "film's_strain_energy_eV": 0.45, "atoms_within_3.6_Å_of_the_guest_xyz": "O -0.51 -1.18 1.36; O -0.28 2.01 0.28; O 0.54 0.52 -2.34; Ti 2.08 0.40 -1.41; O 2.27 1.32 0.28; Ti -2.27 -1.21 0.71; Si 1.16 2.20 1.09; O 2.54 -1.31 -1.10; O -2.43 -1.65 -1.04; O 0.93 1.65 2.58; Si -1.53 2.91 -0.27; O 0.67 -3.11 -0.99; O -3.16 0.27 1.24; O -1.85 2.31 -1.73"}, "hops": [{"top_eV": 1.54, "neighbours_at_the_top_Å": "O 1.79, O 2.05, O 2.26, Ti 2.45", "next_site_eV": 0.73, "neighbours_there_Å": "O 1.81, O 1.83, O 2.38", "guest_moves_Å": 2.4, "film's_largest_move_Å": 0.6, "lesser_sites_passed": 3}, {"top_eV": 1.77, "neighbours_at_the_top_Å": "O 1.88, O 2.05, O 2.46, Ti 2.55", "next_site_eV": 0.79, "neighbours_there_Å": "O 1.77, O 1.85", "guest_moves_Å": 4.9, "film's_largest_move_Å": 0.2, "lesser_sites_passed": 3}, {"top_eV": 1.47, "neighbours_at_the_top_Å": "O 1.84, O 2.21, O 2.27", "next_site_eV": 0.92, "neighbours_there_Å": "O 1.77, O 1.94, O 2.19, Ti 2.29", "guest_moves_Å": 1.7, "film's_largest_move_Å": 0.7}, {"top_eV": 1.61, "neighbours_at_the_top_Å": "O 1.86, O 1.96, O 1.99, Ti 2.32", "next_site_eV": 1.19, "neighbours_there_Å": "O 1.82, O 1.89, O 2.21, Ti 2.51, Ti 2.54", "guest_moves_Å": 3.1, "film's_largest_move_Å": 0.4, "lesser_sites_passed": 2}, {"top_eV": 1.65, "neighbours_at_the_top_Å": "O 1.91, O 1.95, Ti 2.41, O 2.47, O 2.48", "next_site_eV": 0.99, "neighbours_there_Å": "O 1.82, O 1.85", "guest_moves_Å": 2.3, "film's_largest_move_Å": 0.4, "lesser_sites_passed": 1}, {"top_eV": 1.6, "neighbours_at_the_top_Å": "O 1.85, O 1.97, O 2.21, Ti 2.39, Ti 2.51", "next_site_eV": 1.4, "neighbours_there_Å": "O 1.84, O 1.87, O 2.43, Ti 2.43, Ti 2.60", "guest_moves_Å": 1.3, "film's_largest_move_Å": 0.6}], "film's_bonds_changed_at_the_end": {"broken": {"Ti–O": 1}}, "lasting_change_in_the_film_eV": 0.04}}, "cell 2": {"search": "379 pulls and 19 bands met 121 sites and 29 converged saddles, in 9,975 force calls, of which the last 3,911 gained little or nothing.", "barrier_eV": {"r²SCAN": 1.2, "r²SCAN+rVV10": 1.19, "PBEsol": 1.16, "HSE06": 1.25, "DD-PBE0": 0.97}, "r²SCAN": {"lowest_site": {"film's_bonds_changed": "none", "neighbours_Å": "O 1.78, O 1.79", "guest's_Bader_charge_e": 0.37, "cell's_moment_μB": 0, "highest_filled_level": {"over_the_film's_valence_edge_eV": 2.76, "share_on_the_guest": 0.86}, "film's_strain_energy_eV": 0.66, "atoms_within_3.6_Å_of_the_guest_xyz": "O -1.53 0.62 0.67; O 1.54 -0.76 -0.53; Ti -2.41 -0.74 -0.36; Ti 1.20 -0.29 -2.36; O -1.89 -2.41 0.02; Si 2.15 -2.21 -0.09; Ti -1.82 1.17 2.40; O 0.03 -1.54 -2.94; O -2.40 -0.81 -2.17; O 0.64 1.30 -3.03; O 1.96 -2.42 1.48; O 2.38 2.27 1.25"}, "highest_top": {"distance_from_the_lowest_site_Å": 5.2, "film's_bonds_changed_since_then": {"broken": {"Ti–O": 1}}, "neighbours_Å": "O 1.86, O 1.91, Ti 2.17, O 2.25", "guest's_Bader_charge_e": 0.54, "cell's_moment_μB": 0.0, "guest's_Hirshfeld_moment_μB": 0.27, "highest_filled_level": {"over_the_film's_valence_edge_eV": 3.56, "share_on_the_guest": 0.65}, "film's_strain_energy_eV": 1.11, "atoms_within_3.6_Å_of_the_guest_xyz": "O 0.05 -1.86 -0.06; O -1.36 0.98 0.92; Ti -0.14 0.12 2.16; O 2.24 -0.03 -0.19; O 1.72 0.11 2.33; O 1.49 -1.38 -2.27; Si -2.11 2.24 0.26; O -1.33 2.57 -1.12; Ti 0.24 -2.64 -1.77; Si 2.93 0.18 1.29; O -0.80 -1.56 2.69; Si 2.74 -0.60 -1.63; Ti -1.03 -2.92 1.02"}, "hops": [{"top_eV": 0.87, "neighbours_at_the_top_Å": "O 1.83, O 2.09, O 2.26, Ti 2.31", "next_site_eV": 0.12, "neighbours_there_Å": "O 1.78, O 1.94, Ti 2.30, O 2.41", "guest_moves_Å": 4.4, "film's_largest_move_Å": 0.8, "lesser_sites_passed": 3}, {"top_eV": 0.84, "neighbours_at_the_top_Å": "O 1.85, O 1.95, O 2.35, Ti 2.72", "next_site_eV": 0.54, "neighbours_there_Å": "O 1.88, O 2.02, O 2.10, Ti 2.38", "guest_moves_Å": 2.1, "film's_largest_move_Å": 0.5, "lesser_sites_passed": 1}, {"top_eV": 1.2, "neighbours_at_the_top_Å": "O 1.86, O 1.91, Ti 2.17, O 2.25", "next_site_eV": 0.63, "neighbours_there_Å": "O 1.77, O 1.83, Ti 2.25", "guest_moves_Å": 2.5, "film's_largest_move_Å": 0.8}, {"top_eV": 1.13, "neighbours_at_the_top_Å": "O 1.81, O 1.97, Ti 2.28, O 2.35", "next_site_eV": 0.53, "neighbours_there_Å": "O 1.84, O 1.88, O 2.20, Ti 2.22", "guest_moves_Å": 3.2, "film's_largest_move_Å": 0.7, "lesser_sites_passed": 2}, {"top_eV": 1.03, "neighbours_at_the_top_Å": "O 1.86, O 2.19, Ti 2.41, O 2.48", "next_site_eV": 0.65, "neighbours_there_Å": "O 1.85, O 1.91, Ti 2.40", "guest_moves_Å": 2.5, "film's_largest_move_Å": 0.6, "lesser_sites_passed": 3}, {"top_eV": 0.96, "neighbours_at_the_top_Å": "O 1.97, O 2.01, O 2.01, Ti 2.27", "next_site_eV": 0.48, "neighbours_there_Å": "O 1.83, O 1.84", "guest_moves_Å": 1.6, "film's_largest_move_Å": 0.4}], "film's_bonds_changed_at_the_end": "none", "lasting_change_in_the_film_eV": 0.0}}}, "doubts": ["Some of these results are doubtful; see the notes after them."], "notes_on_the_results": {"doubts": ["At the lowest site in cell 1, the state in DD-PBE0 has opposite spins on different atoms, but the structure was found without spin.", "At the highest top in cell 1, the state in r²SCAN, r²SCAN+rVV10, HSE06 and DD-PBE0 has opposite spins on different atoms, but the structure was found without spin.", "At the highest top in cell 1, the program questions the state or energy in PBEsol, HSE06 and DD-PBE0 (changed_orbitals).", "At the lowest site in cell 2, the state in DD-PBE0 has opposite spins on different atoms, but the structure was found without spin.", "At the highest top in cell 2, the state in HSE06 and DD-PBE0 has opposite spins on different atoms, but the structure was found without spin.", "At the highest top in cell 2, the program questions the state or energy in DD-PBE0 (changed_orbitals)."]}, "run_times": ["further relaxations at one charge, in r²SCAN at the searches' cutoff, in our DFT code, 2 runs (109 atoms): 140 to 157 s each on one H100.", "a stretch of the search for hops, in r²SCAN at the searches' cutoff, in our DFT code, 2 runs (109 atoms): 1,201 to 1,460 s each on one H100.", "single points in r²SCAN, with the search for lower states, in our DFT code, 7 runs (108 to 109 atoms): 170 to 1,697 s each on 8 vCPUs (AMD EPYC 9755).", "single points in r²SCAN, then r²SCAN+rVV10, then PBEsol, with the search for lower states, in our DFT code, 6 runs (109 atoms): 371 to 586 s each on 8 vCPUs (AMD EPYC 9755).", "single points in HSE06, then DD-PBE0, with the search for lower states, in our DFT code, 6 runs (109 atoms): 53 to 130 s each on one H100.", "relaxations of the film with the guest taken out, in r²SCAN at the searches' cutoff, in our DFT code, 2 runs (108 atoms): 166 to 192 s each on 4 vCPUs (AMD EPYC 9755).", "bands that could complete a lower chain, in r²SCAN at the searches' cutoff, in our DFT code (109 atoms): 47 s on one H100."]}